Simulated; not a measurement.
{"formula": "LaScAl4", "space_group": "R-3m", "property": "optical response and colour of a metal", "method": {"name": "r²SCAN", "program": "dft", "known_error": "In our tests on 21 metals, its reflectance near 633 nm missed the measured one by 4 percentage points in the median, but by 19 to 28 in copper, TiN and AuAl₂, and in an earlier test by 38 in VN."}, "notes": ["The spectrum is that of independent particles, without local fields or spin–orbit coupling. The free electrons' damping isn't calculated, but taken as 0.1 eV. The transitions between bands are smeared by 0.1 eV, and their lifetimes, which would smooth peaks and dips, are left out.", "A reflectance is a flat surface's at normal incidence, and the colour is that of its mirror reflection in daylight. They and ε are means over polarisations. The film is free-standing and has that mean ε, and the sunlight is AM1.5G. The sphere is far smaller than the wavelength, and a value for a range is a mean over photon energy. The dip is the lowest clear local minimum from 390 to 750 nm, and its place is only rough.", "r²SCAN misplaces the f levels of La, so the transitions from or to them are unreliable.", "The lowest plasmon is taken as the first energy at which ε₁ rises through zero with an ε₂ under 2, or under 5 if that zero is sharp. The strongest peak of energy loss can lie far higher. Over 8 eV ε₁ often grazes zero, so the plasmon can be many eV wide, and another zero could have counted. Its energy hasn't been tested against measurement."], "values": {"unscreened_plasma_energy_of_free_electrons_eV": 2.95, "polarisation_of_plasmon_and_onset": "none, as they are those of the mean ε", "lowest_plasmon_eV": 13.86, "interband_onset_eV": null, "reflectance_percent": {"450 nm": 56, "550 nm": 60, "633 nm": 61, "650 nm": 61}, "permittivity_at_633_nm": {"ε1": -2.8, "ε2": 29}, "dip_in_reflectance": {"wavelength_nm": 460, "reflectance_percent": 55}, "interband_ε2": {"0.5 eV": 65, "0.75 eV": 50, "1 eV": 45, "1.25 eV": 37, "1.5 eV": 37, "2 eV": 29, "3 eV": 20, "5 eV": 8.8}, "plasmonic_quality_−ε1/ε2_at_633_nm": 0.1, "colour_CIELAB": {"L*": 82, "a*": 1, "b*": 4, "C*": 4}, "sunlight_absorbed_by_an_opaque_piece_percent": 38, "daylight_through_a_10_nm_film_percent": 18, "width_of_hyperbolic_range_eV": 0.0, "absorption_of_a_small_sphere_in_water_um2_per_um3": {"400 to 700 nm": 12, "700 to 1350 nm": 3.8}, "mean_interband_ε2_from_800_to_2500_nm": 45}, "structure": {"cell": {"a": 5.547, "c": 27.554}, "sites": [["La", "6c", 0, 0, 0.0628], ["Sc", "6c", 0, 0, 0.4411], ["Al", "6c", 0, 0, 0.2487], ["Al", "9d", 0.5, 0, 0.5], ["Al", "9e", 0.5, 0, 0]], "relaxed_in": "r²SCAN", "starting_structure": "a calculated one, made by putting other elements into a structure from the Materials Project or the Crystallography Open Database and relaxing it with the learned potential PET-OMat"}, "ground_state": {"method": "r²SCAN", "program": "dft", "energy_above_hull_meV_per_atom": 54, "magnetic_order": "none"}, "notes_on_the_results": {"notes": ["The free electrons' plasma energy is 2.95 eV (3.0 across c and 2.9 along c). The mean ε₁ first rises through zero at 0.67 eV, but with an ε₂ of 58 that is too damped to count as a plasmon. The lowest zero that is sharp, or has little loss, is the plasmon at 13.86 eV.", "The mean ε₂ of the transitions between bands is already over 1 at 0.3 eV, the lowest energy that is looked at, so no onset is given. A clear window, in which it stays under 1 just above the plasmon, is looked for only where the plasmon lies under 5 eV.", "At 633 nm, depending on the polarisation, it reflects 61% across c and 63% along c, a contrast of 2 points.", "The absorption of a small sphere of it in water has no strong, clear peak between 0.5 and 5 eV, but rises to 58 μm² per μm³ by 5 eV. The sphere's plasmon needs ε₁ near −3.5 and a small ε₂.", "From 1.48 eV to 1.58 eV, ε₁ is negative for one polarisation and positive for another, and that is the widest of several such stretches. But to count as hyperbolic it has to be larger in size than ε₂ in both, and no such range is 0.05 eV wide. Within that stretch it comes nearest at 1.51 eV, where ε is 0.89 + 36i across c and −0.95 + 38i along c."]}, "run_times": {"this_property": ["r²SCAN single point with independent-particle optics (12 atoms, 256 k-points, 141 bands, k·p interpolation between the k-points): 60 s on 4 vCPUs (AMD EPYC)."]}}